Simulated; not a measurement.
{"series": "Responses to fields and strains: ZrO2 with n Be on cation sites and n anion vacancies, in a cell of 32 formula units, stress-free", "what_changes": "the number n", "about": "These values are gathered from the members' own records, and the series may have further members that aren't given here. A pair of members is compared in the methods that have both. The methods disagree on it if two put it in opposite orders, each by more than any stated margin, and it's otherwise too close to tell if one is within that margin. Signs are counted likewise. A percentage is null where the mean size is within the margin. Agreement between methods doesn't show that they're right.", "quantities": [{"quantity": "the polar phase's mean static permittivity", "methods_and_checks": ["DFT, for one domain at 0 K, from structures that the learned potential PET-MAD proposed. Each functional has its own relaxations. Against measurements, the static permittivity of stress-free cells in r²SCAN+rVV10 had errors of −31 to +145% (8 values) in HfO2 and its alloys and −11 to +27% (6 values) in ZrO2 and its alloys."], "members": [{"member": "n = 0 (Zr32O64)", "r²SCAN+rVV10": 25.0, "r²SCAN": 25.8, "PBEsol": 26.4, "LDA": 24.5, "HSE06": 24.8}, {"member": "n = 1 (Zr31BeO63)", "r²SCAN+rVV10": 25.6, "r²SCAN": 27.1, "PBEsol": 29.8, "LDA": 27.1, "HSE06": 27.2}, {"member": "n = 2 (Zr30Be2O62)", "r²SCAN+rVV10": 23.2, "r²SCAN": 23.9, "PBEsol": 24.4, "LDA": 22.8, "HSE06": 22.9}, {"member": "n = 3 (Zr29Be3O61)", "note": "In LDA the polar cell lies 25% of the way from the pure phase to another polar variant, so its piezoelectric constants can be far from an undistorted one's. Of two searches for the stress-free polar phase, before any neutral vacancy was added, the less distorted cell was kept, which lay 24% of the way to another phase or variant. The other, at 27%, was 17 meV per formula unit lower in r²SCAN+rVV10.", "r²SCAN+rVV10": 22.9, "r²SCAN": 23.3, "PBEsol": 23.8, "HSE06": 22.3}]}, {"quantity": "the polar phase's e33, in C/m²", "methods_and_checks": ["DFT, for one domain at 0 K, from structures that the learned potential PET-MAD proposed. Each functional has its own relaxations. Signs are for an axis along the polarisation, as counted from the fluorite structure. This quantity wasn't checked against measurements in HfO2 or ZrO2."], "members": [{"member": "n = 0 (Zr32O64)", "r²SCAN+rVV10": -1.66, "r²SCAN": -1.48, "PBEsol": -1.56, "LDA": -1.78, "HSE06": -1.41}, {"member": "n = 1 (Zr31BeO63)", "PBEsol": -3.01, "LDA": -2.9, "HSE06": -2.31}, {"member": "n = 2 (Zr30Be2O62)", "r²SCAN": -0.82, "PBEsol": -0.89, "LDA": -1.06, "HSE06": -0.78}, {"member": "n = 3 (Zr29Be3O61)", "note": "In LDA the polar cell lies 25% of the way from the pure phase to another polar variant, so its piezoelectric constants can be far from an undistorted one's. Of two searches for the stress-free polar phase, before any neutral vacancy was added, the less distorted cell was kept, which lay 24% of the way to another phase or variant. The other, at 27%, was 17 meV per formula unit lower in r²SCAN+rVV10.", "r²SCAN": 0.01, "PBEsol": -0.05, "HSE06": 0.0}]}, {"quantity": "the polar phase's d33 with its plane clamped, in pm/V", "methods_and_checks": ["DFT, for one domain at 0 K, from structures that the learned potential PET-MAD proposed. Each functional has its own relaxations. Signs are for an axis along the polarisation, as counted from the fluorite structure. This quantity wasn't checked against measurements in HfO2 or ZrO2."], "members": [{"member": "n = 0 (Zr32O64)", "r²SCAN+rVV10": -4.43, "r²SCAN": -3.9, "PBEsol": -4.29, "LDA": -4.76, "HSE06": -3.56}, {"member": "n = 1 (Zr31BeO63)", "note": "Its own record lists a doubt. The polar phase's softest strain has a modulus of 76 GPa in r²SCAN+rVV10, 65 GPa in r²SCAN, 47 GPa in PBEsol, 62 GPa in LDA and 52 GPa in HSE06, so the constants d that involve it are uncertain.", "r²SCAN": -6.45, "PBEsol": -12.2, "LDA": -9.89, "HSE06": -7.53}, {"member": "n = 2 (Zr30Be2O62)", "r²SCAN": -2.36, "PBEsol": -2.67, "LDA": -3.04, "HSE06": -2.17}, {"member": "n = 3 (Zr29Be3O61)", "note": "In LDA the polar cell lies 25% of the way from the pure phase to another polar variant, so its piezoelectric constants can be far from an undistorted one's. Of two searches for the stress-free polar phase, before any neutral vacancy was added, the less distorted cell was kept, which lay 24% of the way to another phase or variant. The other, at 27%, was 17 meV per formula unit lower in r²SCAN+rVV10.", "PBEsol": -0.15, "HSE06": 0.01}]}, {"quantity": "the tetragonal phase's mean static permittivity", "methods_and_checks": ["DFT, for one domain at 0 K, from structures that the learned potential PET-MAD proposed. Each functional has its own relaxations. Against measurements, the static permittivity of stress-free cells in r²SCAN+rVV10 had errors of −31 to +145% (8 values) in HfO2 and its alloys and −11 to +27% (6 values) in ZrO2 and its alloys."], "members": [{"member": "n = 0 (Zr32O64)", "r²SCAN+rVV10": 48.7, "r²SCAN": 56.8, "PBEsol": 51.5, "LDA": 40.2, "HSE06": 52.3}, {"member": "n = 1 (Zr31BeO63)", "note": "In HSE06 the tetragonal cell has distorted with the cell's own period, and only 55% of the Hf and Zr that could have eight bonds keep them. That can halve its permittivity. The other methods are in a less distorted form. In r²SCAN+rVV10 the tetragonal cell would deform if it were wholly free, so its permittivity is only that of a held cell. The other methods weren't tested for that.", "PBEsol": 46.4, "LDA": 37.5, "HSE06": 33.8}, {"member": "n = 2 (Zr30Be2O62)", "note": "In HSE06 the tetragonal cell has distorted with the cell's own period, and only 44% of the Hf and Zr that could have eight bonds keep them. That can halve its permittivity. The other methods are in a less distorted form.", "r²SCAN+rVV10": 37.5, "r²SCAN": 41.7, "PBEsol": 40.6, "LDA": 34.7, "HSE06": 29.8}, {"member": "n = 3 (Zr29Be3O61)", "note": "In every method the tetragonal cell has distorted with the cell's own period, and only 50% of the Hf and Zr that could have eight bonds keep them. That can halve its permittivity.", "r²SCAN+rVV10": 25.7, "PBEsol": 27.1, "LDA": 25.4}]}, {"quantity": "the monoclinic phase's mean static permittivity", "methods_and_checks": ["DFT, for one domain at 0 K, from structures that the learned potential PET-MAD proposed. Each functional has its own relaxations. Against measurements, the static permittivity of stress-free cells in r²SCAN+rVV10 had errors of −31 to +145% (8 values) in HfO2 and its alloys and −11 to +27% (6 values) in ZrO2 and its alloys."], "members": [{"member": "n = 0 (Zr32O64)", "r²SCAN+rVV10": 19.8, "r²SCAN": 20.1, "PBEsol": 20.6, "LDA": 19.5, "HSE06": 19.2}, {"member": "n = 1 (Zr31BeO63)", "r²SCAN+rVV10": 19.3, "r²SCAN": 19.7, "PBEsol": 20.2, "LDA": 19.1, "HSE06": 19.0}, {"member": "n = 2 (Zr30Be2O62)", "r²SCAN+rVV10": 18.2, "r²SCAN": 18.6, "PBEsol": 19.1, "LDA": 17.9, "HSE06": 17.9}, {"member": "n = 3 (Zr29Be3O61)", "r²SCAN+rVV10": 18.1, "r²SCAN": 18.6, "PBEsol": 19.0, "LDA": 17.8, "HSE06": 17.9}], "agreement": {"margin": 0.2, "all methods": {"on_each_member's_sign": {"agree": 4, "disagree": 0}, "on_each_pair's_order": {"agree": 4, "disagree": 0, "too_close_to_tell": 2}}, "r²SCAN against r²SCAN+rVV10": {"on_each_member's_sign": {"agree": 4, "disagree": 0}, "on_each_pair's_order": {"agree": 5, "disagree": 0, "too_close_to_tell": 1}, "mean_difference": 0.4, "mean_absolute_difference_as_percent_of_the_mean_size": 2.1, "mean_absolute_difference_in_changes_between_members_as_percent_of_their_mean_size": 9.7}, "PBEsol against r²SCAN+rVV10": {"on_each_member's_sign": {"agree": 4, "disagree": 0}, "on_each_pair's_order": {"agree": 5, "disagree": 0, "too_close_to_tell": 1}, "mean_difference": 0.875, "mean_absolute_difference_as_percent_of_the_mean_size": 4.6, "mean_absolute_difference_in_changes_between_members_as_percent_of_their_mean_size": 4.8}, "LDA against r²SCAN+rVV10": {"on_each_member's_sign": {"agree": 4, "disagree": 0}, "on_each_pair's_order": {"agree": 5, "disagree": 0, "too_close_to_tell": 1}, "mean_difference": -0.275, "mean_absolute_difference_as_percent_of_the_mean_size": 1.5, "mean_absolute_difference_in_changes_between_members_as_percent_of_their_mean_size": 4.8}, "HSE06 against r²SCAN+rVV10": {"on_each_member's_sign": {"agree": 4, "disagree": 0}, "on_each_pair's_order": {"agree": 4, "disagree": 0, "too_close_to_tell": 2}, "mean_difference": -0.35, "mean_absolute_difference_as_percent_of_the_mean_size": 1.9, "mean_absolute_difference_in_changes_between_members_as_percent_of_their_mean_size": 19.4}}}]}